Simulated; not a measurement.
{"formula": "Rb2AgPdF6", "space_group": "Fm-3m", "property": "magnetic ordering temperature, exchange couplings and magnons", "method": {"name": "r²SCAN linear response, with a classical Monte Carlo", "program": "The DFT code and UppASD 6.0.2"}, "notes": ["These values belong to the calculated collinear order, which may well not be the real one, and another order would have others.", "The spins are turned slightly, with all the electrons free to relax, and the energy is mapped on E = −Σ J e·e over pairs of unit vectors, so a positive J favours parallel spins.", "The Curie–Weiss temperature is much rougher than an ordering temperature, and can have the wrong sign where couplings compete.", "A coupling's neighbours are the number of such pairs that an atom of its first site has, on average.", "The remaining notes are on the crystal's structure and ground state.", "Without a U, r²SCAN can turn an insulating oxide or halide with moments into a metal.", "r²SCAN can give a metal moments that are too large, or that the real one lacks, and can choose the wrong order."], "caution": "Some of these results are doubtful; see the notes after them.", "structure": {"cell": {"a": 8.675}, "sites": [["Rb", "8c", 0.25, 0.25, 0.25], ["Ag", "4a", 0, 0, 0], ["Pd", "4b", 0.5, 0.5, 0.5], ["F", "24e", 0.2616, 0, 0]], "relaxed_in": "r²SCAN", "starting_structure": "a calculated one from the Materials Project"}, "values": {"curie_temperature_K": 379, "mean_field_temperature_K": 459, "curie_weiss_temperature_K": 459, "model_keeps_the_order": true, "magnon_bandwidth_meV": 297, "spin_wave_stiffness_meV_Å2": 1700, "exchange_stiffness_pJ_per_m": 4.2, "mean_spins_with_what_they_induce_μB": {"Pd": 1.0}, "chief_couplings": [{"pair": "Pd–Pd", "distance_Å": 6.13, "neighbours": 12, "J_meV": 8.4}, {"pair": "Pd–Pd", "distance_Å": 8.67, "neighbours": 6, "J_meV": 3.9}, {"pair": "Pd–Pd", "distance_Å": 10.62, "neighbours": 24, "J_meV": -0.38}]}, "ground_state": {"method": "r²SCAN", "program": "dft", "energy_above_hull_meV_per_atom": 0, "magnetic_order": "ferromagnetic"}, "notes_on_the_results": {"notes": ["An oxide or a halide without a gap is often a false metal, whose couplings can be far from the real crystal's.", "In this calculation it is a metal. The moment on Ag (0.11 μB) counts as induced, and not as a spin. Induced moments are by Hirshfeld's partitioning.", "All of one atom's couplings add up to: Pd +119 meV. The model fades them out between 12 and 24 Å, and each sum is of the faded ones, though the chief couplings are given whole.", "In the model this order is stable against every small turn, so no spiral, canting or other order lies lower.", "Moments this small change their size as they turn, which the model leaves out, so the temperatures may be wrong by a factor of two or more.", "The magnons are from linear spin-wave theory without anisotropy. The higher magnons would be broadened by the electrons' spin flips. The model holds these small moments at a fixed size, so its magnons may be far off.", "The response is on a k-mesh of 512 points, with a smearing of 0.1 eV.", "A metal's distant couplings converge slowly. In our test on 142 metals of up to 16 atoms, by the force theorem, a k-mesh 1.5 times as fine, with the couplings faded out by 36 Å, changed the mean-field temperature by a median 1%. It changed those stiffnesses and magnon speeds that we would give as values by a median 3%, and one in ten by over 14%, and it reversed the order's stability against small turns in 9 of the metals.", "The remaining notes are on the crystal's structure and ground state.", "The Pd ions lie on a symmetry axis and, by a rough count from the net moment, may have their d level partly filled. Uniform strains that split it led to no clearly lower state, but no run started from a Jahn–Teller distortion that alternates from ion to ion. So r²SCAN could have missed a gap that needs such a distortion, or an order of the orbitals or charges."]}, "run_times": {"this_property": ["r²SCAN single point (10 atoms, 5×5×5 k-mesh, spin-polarised, light settings): 9 s on 4 vCPUs (Intel Xeon).", "r²SCAN single point with exchange couplings (10 atoms, 8×8×8 k-mesh, spin-polarised): 3.8 min on 4 vCPUs (Intel Xeon).", "UppASD, classical Heisenberg Monte Carlo temperature scan with the model's ground state and spin waves (1 spin and 184 couplings per cell, supercells of some thousands of spins): 2.4 min on 2 vCPUs (Intel Xeon).", "Together these used 20 vCPU-minutes."]}}